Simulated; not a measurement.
{"step": "AlCl3* → AlCl2* + Cl*", "covered_by": "Al*, 16 in the cell, or 15.8 a nm²", "face": "RhAl(110)", "about": "Part of a network of reactions for the thermal atomic layer deposition of RhAl on itself. The slab was cut from the crystal at rev-vdW-DF2's lattice (a = 2.990 Å), and is 6.4 Å thick, with its lowest 50% of atoms held and Al and Rh outermost. In rev-vdW-DF2 it had the lowest surface energy of 8 endings of 5 low-index faces that aren't polar, each in its smallest cell, at chemical potentials midway between those of the film's equilibria with its two neighbouring solids. In rev-vdW-DF2's tests of this slab with Cl, CO and an adatom, a finer k-mesh than the energies' moved an energy of adsorption by up to 0.04 eV (2.3%), a wider cell (where the site was the same) by 0.009 eV (0.5%), and more held layers by 0.06 eV (3.7%), where the percentages are of those energies' mean size.", "method": "Plane-wave PAW DFT in our DFT code. rev-vdW-DF2 made the structures and vibrations, from starts that learned potentials proposed, and r²SCAN+rVV10, optB88-vdW and RPBE are single points on those structures. optB88-vdW is close kin to rev-vdW-DF2, so their agreement shows little. RPBE has no dispersion, so it binds large fragments too weakly, to the slab and to each other. A star marks what is adsorbed. Energies are electronic, with no zero-point energy unless they say so. PET-MAD ran with D3 dispersion. The slab is Al32Rh32, with its lowest 32 atoms held, in a cell of 1.01 nm² by 25 Å, with a dipole correction. Its k-mesh is 2×2 shifted for structures and 3×3 for energies, which are extrapolated from a Gaussian smearing of 0.2 eV. Each energy had a search for lower electronic states. rev-vdW-DF2's also tested for a magnet, and the other methods have spin only where it found one. In a bond or a structure the slab's atoms are marked (s) and the layer's (l), and z is from the slab's highest atom under the layer alone. Atoms count as bonded within 1.22 times the sum of their covalent radii plus 0.1 Å, and hollows of different stacking aren't told apart. Wavenumbers are with the slab held still, so by the reduced mass the stretch of a bond to one of its atoms is too low, by up to about half where that atom is much the lighter. The layer is held still too, so the stretch of a heavy atom's bond to one of its light atoms can be several times too low. The layer serves as the surface. Its atoms stay near their places in the lowest arrangement found in which all touch the slab, and none of the slab's moves by over about 1.8 Å. Each energy is taken against that layer alone. Whatever the equation names is added to the whole layer. Whether such a layer would form, or last at a process's temperature, isn't tested here. Each reactant and product is at its lowest found, in a cell of its own with the whole layer.", "the_layer_alone_in_rev-vdW-DF2": {"copies_by_their_bonds": {"Al to 1 Al and 1 Rh": 4, "Al to 1 Al and 2 Rh": 4, "Al to 2 Al and 1 Rh": 4, "Al to 2 Al": 2, "Al to 2 Al and 2 Rh": 2}, "contacts_of_bonding_length_between_copies": {"Al–Al": 48}}, "search": "The learned potential PET-MAD began 18 scans and 40 guesses with the bonds half made, and refined the lowest. DFT tried 3 of its lowest paths, and a lower one may exist. Moves between sites are taken to be faster than the step.", "known_errors": ["Against 15 barriers of small molecules on Ru, Rh, Ir and NiAl, derived from measurements (three are those of functionals that match molecular beams, one of them RPBE), the mean absolute error was 0.41 eV (46% of the mean size) in rev-vdW-DF2, 0.50 (55%) in r²SCAN+rVV10, 0.35 (39%) in optB88-vdW and 0.16 (18%) in RPBE. On average rev-vdW-DF2 put the 7 from the gas 0.56 eV (77%) too low, the 5 splittings on the surface 0.29 eV (31%) too low and the 3 recombinations 0.28 eV (22%) too high. In rev-vdW-DF2, 29 differences between them of over 0.2 eV (0.87 on average) were 58% off, and 86% had the right sign. So rev-vdW-DF2 missed our pass mark (0.2 eV and 25%, with differences under 50% off and 85% right in sign). RPBE met it. Trends between faces are barely tested. No measured case had a halogen, a precursor or a large ligand, or was on Mo or a silicide.", "In all 26 whole reactions that were checked against tabulated enthalpies (of metal halides, carbonyls and RuO₄), all four methods put the way from the gaseous precursor to the film too far uphill, by a mean 1.6 to 1.9 eV a molecule (47% to 57% of the mean size). Their spread doesn't show this error, and how it's shared among the steps is unknown.", "That check is of clean faces. Among spectators only two values were checked, water's binding among O on Ru and CO's barrier to burning among O on Rh (with 0.44 of a layer, against the measured 0.5), and the mean absolute error was 0.18 eV (20% of the mean size) in rev-vdW-DF2, 0.33 (37%) in r²SCAN+rVV10, 0.18 (21%) in optB88-vdW and 0.27 (30%) in RPBE. These are too few for a pass.", "A lower arrangement may exist. A fragment that is no step's reactant has seldom had such a start.", "Of 161 random states and tops on covered faces, a search twice as long from another seed found one lower by over 0.1 eV for 29 (18%), by 1.12 eV at most, and only a higher one for 25. It found one for 1 of the 2 that had none.", "In 14 random cases with no spin in the narrower cells, VASP's r²SCAN+rVV10 gave the saddles' heights over their two ends within 0.008 eV of this program's on average (1.0% of their mean size), and 0.04 eV at worst."], "outcome": "The top is a saddle that was converged on DFT's forces, with a negative curvature along its mode. DFT relaxations from its two sides gave the structures before and after it. Those could stop at 0.05 eV/Å, so either may be a shelf and no true minimum.", "top_above_the_reactants_eV": {"covered": {"rev-vdW-DF2": 0.18, "r²SCAN+rVV10": 0.18, "optB88-vdW": 0.17, "RPBE": 0.11, "range": "0.07 eV, 44% of their mean size (0.01 eV without RPBE)"}}, "top_above_the_free_molecule_eV": {"covered": {"rev-vdW-DF2": -1.82, "r²SCAN+rVV10": -1.61, "optB88-vdW": -1.94, "RPBE": -1.0, "range": "0.94 eV, 59% of their mean size (0.33 eV without RPBE)", "signs": "agree"}, "clean": {"rev-vdW-DF2": -1.95, "r²SCAN+rVV10": -2.21, "optB88-vdW": -1.92, "RPBE": -0.89}}, "rise_of_the_top_from_the_clean_face_eV": {"rev-vdW-DF2": 0.13, "r²SCAN+rVV10": 0.6, "optB88-vdW": -0.02, "RPBE": -0.11, "range": "0.71 eV, 330% of their mean size (0.62 eV without RPBE)", "signs": "differ, but only by RPBE's"}, "rates": {"about": "By transition-state theory, at kT/h over the highest in free energy of the top and the two sides, with no tunnelling, diffusion or count of equivalent paths. Where two fragments meet, a constant is per site, and is to be multiplied by both coverages. The adsorbate's atoms vibrate harmonically on a rigid slab, with imaginary modes and those under 50 cm⁻¹ raised to that, which understates the entropy of what is loosely bound. They leave out the layer's own vibrations and the entropy of its arrangements. The products apart have no energy here, so no rise to them is counted.", "°C": [200, 300, 400], "forward": {"rev-vdW-DF2_zero_point_change_to_the_top_eV": -0.02, "rev-vdW-DF2_prefactor_over_the_top_at_300_°C_per_s": "5.7e+12", "log10_rate_constant_per_s": {"rev-vdW-DF2": [11.0, 11.4, 11.6], "r²SCAN+rVV10": [11.0, 11.3, 11.5], "optB88-vdW": [11.1, 11.4, 11.6], "RPBE": [11.7, 11.9, 12.0], "range": [0.7, 0.6, 0.5], "range_without_RPBE": [0.1, 0.1, 0.1]}}, "from_the_gas": {"about": "Of an ideal gas that is trapped at every collision, and then either leaves or takes this step, on 15 sites a nm².", "collisions_per_site_and_s_at_10_Pa": [7000.0, 6400.0, 5900.0], "log10_chance_per_collision": {"rev-vdW-DF2": [0.0, 0.0, 0.0], "r²SCAN+rVV10": [0.0, 0.0, 0.0], "optB88-vdW": [0.0, 0.0, 0.0], "RPBE": [0.0, 0.0, 0.0], "range": [0.0, 0.0, 0.0], "range_without_RPBE": [0.0, 0.0, 0.0]}}}, "in_rev-vdW-DF2": {"apart": {"AlCl3*": "Al to 2 Al; Cl to 1 Al (×2)"}, "along_the_path": {"before": {"eV_against_the_top_on_the_structures_mesh": -0.17, "parting_Al1–Cl4_Å": 2.34, "bonded": "Al to 2 Al; Cl to 1 Al (×2)"}, "top": {"eV_against_the_top_on_the_structures_mesh": 0.0, "parting_Al1–Cl4_Å": 3.14, "bonded": "Al to 3 Al; Cl to 1 Al (×2)"}, "after": {"eV_against_the_top_on_the_structures_mesh": -0.02, "parting_Al1–Cl4_Å": 3.76, "bonded": "Al to 4 Al; Cl to 1 Al (×2)"}}, "at_the_top": {"bonds_to_the_slab_Å": {"Al1–Al(l)": [2.59, 2.85, 3.01], "Cl3–Al(l)": [2.32], "Cl4–Al(l)": [2.17]}, "own_bonds_Å": {"Al1–Cl2": 2.12, "Al1–Cl3": 2.38}, "bader_charge_e": -1.37, "bader_charges_e": {"Al1": 1.09, "Cl2": -0.8, "Cl3": -0.85, "Cl4": -0.81}, "work_function_eV": {"the_layer_alone": 4.21, "with_it": 5.15}, "wavenumbers_cm-1": "63i 47 57 64 84 103 114 168 187 286 304 509", "structure_Å": "Al1 0.00 0.00 4.32; Cl2 1.04 0.83 5.97; Cl3 -2.14 -0.47 5.26; Cl4 0.49 -2.89 5.45; Al(l) 2.35 -0.36 2.46; Al(l) -1.16 1.80 2.44; Al(l) -0.25 -0.96 1.92; Al(l) -2.86 -0.61 3.06; Al(l) 0.29 -3.31 3.33"}}, "doubts": ["Some of these results are doubtful; see the notes after them."], "notes_on_the_results": {"doubts": ["AlCl3* moves distant atoms of the slab or the layer by up to 0.44 Å, so its energy may include a change of the face itself.", "The top moves distant atoms of the slab or the layer by up to 0.71 Å, so its energy may include a change of the face itself."]}, "run_times": ["a search for a fragment's layers with the learned potential PET-MAD (84 atoms): 952 s on 16 vCPUs (AMD EPYC).", "anneals by molecular dynamics, and relaxations with a learned potential, and not DFT (80 atoms): 127 s on one shared H100.", "relaxations with a learned potential, and not DFT (80 atoms): 1 s on one shared H100.", "rev-vdW-DF2 relaxation of a slab in our DFT code, 3 runs (80 atoms): 39 to 92 s each on 16 vCPUs (AMD EPYC, Intel Xeon).", "rev-vdW-DF2 single point on a slab in our DFT code, with a search for lower electronic states, 4 runs (80 to 84 atoms): 18 to 218 s each on 16 vCPUs (AMD EPYC).", "a search for a fragment's poses with the learned potential PET-MAD (84 atoms): 997 s on 16 vCPUs (Intel Xeon).", "a search for a step's saddles with the learned potential PET-MAD (84 atoms): 794 s on 16 vCPUs (AMD EPYC).", "rev-vdW-DF2 search for a saddle and its ends in our DFT code, with the learned potential PET-MAD choosing the steps (84 atoms): 773 s on 16 vCPUs (Intel Xeon).", "r²SCAN+rVV10 single point on a slab in our DFT code, with a search for lower electronic states, 2 runs (80 to 84 atoms): 91 to 116 s each on 16 vCPUs (AMD EPYC).", "optB88-vdW single point on a slab in our DFT code, with a search for lower electronic states, 2 runs (80 to 84 atoms): 30 to 45 s each on 16 vCPUs (AMD EPYC, Intel Xeon).", "RPBE single point on a slab in our DFT code, with a search for lower electronic states, 2 runs (80 to 84 atoms): 30 to 141 s each on 16 vCPUs (AMD EPYC, Intel Xeon).", "rev-vdW-DF2 force constants of an adsorbate by finite differences in our DFT code (84 atoms): 352 s on 16 vCPUs (Intel Xeon)."]}